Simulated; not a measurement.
{"formula": "Sr2FeAl3O8", "space_group": "P2_1", "property": "refractive index and optical absorption", "method": {"name": "r²SCAN+U by independent particles, moved to HSE06's gap, without excitons, local fields, phonons or spin–orbit coupling", "program": "dft", "known_error": "We have no test on magnets, and in our tests on 54 other crystals with direct gaps over 1.2 eV, it missed the refractive index measured below the gap by 3% on average."}, "notes": ["In a magnet one shift for all transitions is crude, and those within an ion's own shell, which colour many such crystals, are missing.", "The onsets share the error of HSE06's gap. In our tests on 44 magnetic insulators of 3d metals, HSE06 missed the measured gap, mostly an edge of absorption, by 0.7 eV on average, and was usually too wide.", "Coordinates of k are in the reciprocal axes of the conventional cell.", "The remaining notes are on the crystal's structure and ground state.", "In our tests on oxides, the gap in r²SCAN with a U missed measured ones by 0.5 eV on average, and was about as often too wide as too narrow.", "r²SCAN+U can choose the wrong magnetic order, or give one to a crystal that really has none."], "caution": "The crystal's structure or ground state is in some doubt; see the notes after the results.", "values": {"refractive_index_at_long_wavelengths": 1.69, "electronic_permittivity": 2.85, "refractive_index_at_589_nm": 1.71, "refractive_index_at_589_nm_by_polarisation": {"at 15° from c": 1.7, "along b": 1.71, "at 19° from a": 1.72}, "birefringence_at_long_wavelengths": 0.016, "birefringence_at_589_nm": 0.017, "abbe_number": 42, "onset_of_direct_absorption_at_1_per_μm_eV": 5.1, "onset_above_band_gap_eV": 0.31, "onset_of_direct_absorption_at_10_per_μm_eV": 5.31, "direct_absorption_at_589_nm_per_μm": 0, "efficiency_of_an_ideal_solar_cell_0.5_μm_thick_by_direct_absorption_percent": 0.0}, "structure": {"cell": {"a": 5.251, "b": 8.865, "c": 8.473, "beta": 93.91}, "sites": [["Sr", "2a", 0.194, 0, 0.0315], ["Sr", "2a", 0.2528, 0.0095, 0.4869], ["Fe", "2a", 0.2941, 0.3362, 0.8093], ["Al", "2a", 0.1934, 0.6746, 0.3257], ["Al", "2a", 0.2166, 0.6808, 0.7104], ["Al", "2a", 0.2759, 0.3485, 0.205], ["O", "2a", 0.0503, 0.8009, 0.8318], ["O", "2a", 0.0933, 0.4981, 0.7323], ["O", "2a", 0.0995, 0.1588, 0.7888], ["O", "2a", 0.1118, 0.7296, 0.5155], ["O", "2a", 0.3414, 0.4977, 0.3378], ["O", "2a", 0.365, 0.4044, 0.0172], ["O", "2a", 0.3834, 0.8247, 0.268], ["O", "2a", 0.4471, 0.1833, 0.2643]], "relaxed_in": "r²SCAN+U (U = 2.5 eV on Fe)", "starting_structure": "a calculated one from the Materials Project"}, "ground_state": {"method": "r²SCAN+U", "program": "dft", "energy_above_hull_meV_per_atom": 22, "magnetic_order": "antiferromagnetic", "kind_of_order_is_decided_in_this_method": false}, "notes_on_the_results": {"notes": ["Every transition is moved up by 1.16 eV, which makes the least direct gap 4.79 eV, as in HSE06. That is also its band gap.", "The transition across r²SCAN+U's least direct gap, at the zone-boundary point k = (0.5, 0.5, −0.5), is weak: its Kane energy 2|p|²/m is 0.01 eV, as a mean over polarisations. No transition at that point up to 3.0 eV higher has a mean Kane energy of 1 eV.", "Direct absorption that is under 1 per μm, but can still matter in a thick piece, begins at the least direct gap of 4.79 eV.", "Some polarisation reaches 1 per μm at 4.95 eV, and at 5.15 eV all of them do, a spread of 0.20 eV. The first polarisation lies at 42° from c and the last at 35° from c, 7° apart. In between, the strongest absorption falls back to 0.83 per μm, at 5.03 eV.", "Up to 12 eV, the mean ε₂, smoothed by 0.1 eV, has peaks of 1.4 at 6.3 eV and 2.9 at 10.1 eV.", "The remaining notes are on the crystal's structure and ground state.", "The magnetic order is undecided, since the lowest states are too close to rank with confidence.", "The gap depends on the order: in r²SCAN+U and on the same k-points, another state, with a net moment of 5.0 μB per formula unit, has a gap that is 0.11 eV narrower."]}, "run_times": {"this_property": ["HSE06 single point with band energies (28 atoms, 16 k-points, bands at 5 k-points, spin-polarised): 61 s on 16 vCPUs (AMD EPYC 9R45).", "r²SCAN+U single point with independent-particle optics (28 atoms, 108 k-points, 207 bands, k·p interpolation between the k-points, spin-polarised): 3.6 min on 16 vCPUs (AMD EPYC).", "r²SCAN+U single point with independent-particle optics (28 atoms, 108 k-points, 1 k-point for the optics, 79 empty bands, spin-polarised): 2.0 min on 16 vCPUs (AMD EPYC).", "Together these used 1.8 vCPU-hours."]}}